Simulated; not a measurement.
{"formula": "Sr3Ga3SbSi2O14", "space_group": "P321", "property": "piezoelectric response", "method": {"name": "r²SCAN, from the Berry phases and stresses of strained cells, the Born charges and the vibrations at Γ, at 0 K", "program": "dft", "known_error": "In our tests of r²SCAN on three crystals like wurtzite, d₃₃ was 2 to 20% from the measured one, and a soft crystal's coefficients, or those whose electrons' and atoms' parts largely cancel, can be much further off."}, "notes": ["The coefficients are the independent ones of one domain, in Voigt's notation, with x along a and y in the plane of a and b. e is for a held strain, and d for a free crystal.", "The values leave out spin–orbit coupling.", "The remaining notes are on the crystal's structure and ground state.", "The gap in r²SCAN is typically 20 to 30% too narrow, by our tests."], "structure": {"cell": {"a": 8.286, "c": 5.091}, "sites": [["Sr", "3e", 0.4324, 0, 0], ["Ga", "3f", 0.7493, 0, 0.5], ["Sb", "1a", 0, 0, 0], ["Si", "2d", "1/3", "2/3", 0.4674], ["O", "2d", "1/3", "2/3", 0.7812], ["O", "6g", 0.094, 0.2223, 0.7711], ["O", "6g", 0.1681, 0.6952, 0.3348]], "relaxed_in": "r²SCAN", "starting_structure": "a calculated one from the Materials Cloud three-dimensional crystals database, as copied in the data set Massive Atomic Diversity"}, "values": {"largest_longitudinal_e_C_per_m2": 0.41, "largest_longitudinal_d_pC_per_N": 4.7, "largest_shear_d_pC_per_N": 9.4, "size_of_hydrostatic_d_pC_per_N": 0.0, "largest_longitudinal_g_mV_m_per_N": 47.7, "largest_thickness_coupling_k2_percent": 1.1, "largest_shear_thickness_coupling_k2_percent": 4.0, "largest_clamped_film_e31f_C_per_m2": 0.61, "largest_harvesting_figure_GPa": 3.9, "e_C_per_m2": {"e11": -0.41, "e14": 0.06}, "d_pC_per_N": {"d11": -4.7, "d14": 0.4}, "elastic_constants_GPa": {"C11": 163, "C12": 75.3, "C13": 80.5, "C33": 210, "C44": 55.6, "C14": -4.3}}, "ground_state": {"method": "r²SCAN", "program": "dft", "energy_above_hull_meV_per_atom": 0, "magnetic_order": "none"}, "notes_on_the_results": {"notes": ["The longitudinal e is largest in size along a, at −0.41 C/m². Of that, +0.09 comes from the electrons with the atoms held, and −0.50 from the atoms' shifts.", "A plate's most nearly longitudinal thickness vibration has a coupling k² of up to 1.1%, with the plate's normal along a. Along it, the static permittivity with the cell held is 10.7, and the stiffness against stretching is 163 GPa. A shear thickness vibration's k² is up to 4.0%, with the normal along (x, y, z) = (0.00, −1.00, 0.02). Its motion is along (x, y, z) = (1.00, 0.00, 0.00), with an e of 0.41 C/m² in size and a stiffness at zero field of 44.0 GPa. The static permittivity along that normal is 10.7.", "In a film that its substrate holds in the plane, the transverse coefficient e₃₁,f, which is the charge on its faces for a stretch in the plane, is up to 0.61 C/m² in size, with the film's normal along a. With that normal, e₃₁,f is +0.61 C/m² for a stretch along (x, y, z) = (0.00, 0.99, 0.13), against +0.20 for one across that. Of the +0.61, −0.12 comes from the electrons with the atoms held, and +0.73 from the atoms' shifts. The harvesting figure e₃₁,f²/ε is up to 3.9 GPa, with the normal along a, where the film's relative permittivity is 10.8.", "In size, the largest longitudinal d is 4.7 pC/N, along a. The largest voltage coefficient g of a plate with electrodes on its faces, which is d over the free crystal's permittivity, both along its normal, is 47.7 mV m/N, along a. The largest shear coefficient of any cut is 9.4 pC/N in size, with the field along (x, y, z) = (0.00, −1.00, 0.02), and the shear in a plane that contains the field. The crystal isn't polar, so an equal pressure on all sides gives no polarisation."]}, "run_times": {"this_property": ["r²SCAN DFPT Γ-point phonons, permittivity and Born charges with their ground state (23 atoms, 36 k-points, 36-point k-mesh for the density and further k-points of its own for the field's response): 61 s on 16 vCPUs (AMD EPYC).", "r²SCAN single point with Berry-phase polarisation, 5 runs (23 atoms, 45 k-points): 51 to 75 s each on 4 vCPUs (AMD EPYC), summing to 5.8 min.", "Together these used 39 vCPU-minutes."]}}